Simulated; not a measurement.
{"formula": "Tl3HoSc2Se6", "space_group": "C2/m", "property": "relaxed structure and formation energy", "method": {"name": "r²SCAN+rVV10", "program": "our DFT code"}, "notes": ["A learned potential took the relaxation's first steps, and DFT finished it. No distortion of lower symmetry was looked for, except any that an order of spins or orbitals brings, so the crystal may be unstable against one.", "The values with spin–orbit coupling rest on a further run, with no atom moved. All the others leave it out. In our tests on six compounds, our DFT code and VASP differed by 0.01 eV per atom on average in the coupling's effect on the formation energy.", "The hull is built from a list of measured and predicted phases of these elements, in the same method. Most of those were relaxed by a learned potential and then loosely by DFT, which in a few left the potential's cell as it was.", "A label such as Tl1 counts that element's sites, in the structure's order.", "Our list of phases has no other structure of this formula, so none was compared.", "Ho is calculated as trivalent, with its 4f electrons held in the core, so their moment and levels are left out. Its PAW file is pslibrary's, regenerated with an added f projector that was set by agreement with VASP.", "Holding 4f in the core leaves false steps in formation energy from one lanthanide to the next. The energy above the hull mostly cancels these steps. A frozen 4f shell overstates the lanthanides' contraction. In our r²SCAN tests against measured cells, insulators' volumes were typically 2% too large with Pr or Nd and 1 to 2% too small with Dy to Tm, against 0.5% too large with Y, La or Lu.", "Without spin–orbit coupling, a narrow gap in r²SCAN+rVV10 of a compound of Sb, Te, Hg or Tl can be too wide as well as too narrow.", "Its values with spin–orbit coupling are our DFT code's without it, plus the changes that VASP finds in r²SCAN, since our DFT code can't add it with our PAW files that hold 4f electrons in the core."], "structure": {"cell": {"a": 6.916, "b": 11.97, "c": 8.013, "beta": 106.7}, "sites": [["Tl", "2a", 0, 0, 0], ["Tl", "4g", 0, 0.3369, 0], ["Ho", "2d", 0, 0.5, 0.5], ["Sc", "4h", 0, 0.1668, 0.5], ["Se", "4i", 0.2211, 0, 0.6967], ["Se", "8j", 0.2388, 0.3277, 0.6999]], "relaxed_in": "r²SCAN+rVV10", "before_relaxation": {"source": "a calculated one from the Alexandria database", "space_group": "C2/m", "cell": {"a": 7.004, "b": 12.123, "c": 8.088, "beta": 106.78}, "sites": [["Tl", "2a", 0, 0, 0], ["Tl", "4g", 0, 0.3368, 0], ["Ho", "2d", 0, 0.5, 0.5], ["Sc", "4h", 0, 0.1668, 0.5], ["Se", "4i", 0.2203, 0, 0.6954], ["Se", "8j", 0.2385, 0.3276, 0.6984]]}}, "values": {"formation_energy_eV_per_atom": -1.502, "energy_above_hull_meV_per_atom": 4, "band_gap_eV": 0.99, "gap_is_direct": false, "least_direct_gap_eV": 1.43, "density_g_per_cm3": 7.01, "volume_Å3_per_atom": 26.47, "magnetic_order_without_4f_moments": "none", "formation_energy_with_spin_orbit_eV_per_atom": -1.471, "band_gap_with_spin_orbit_eV": 0.93, "least_direct_gap_with_spin_orbit_eV": 1.27, "dimensions_of_bonding": 3, "is_polar": false, "nearest_neighbours_Å": {"Sc–Se": 2.72, "Ho–Se": 2.82, "Tl–Se": 3.22}, "neighbours": {"Tl1": "6 Se (2 at 3.22 and 4 at 3.29 Å) [TlSe₆ octahedron, angles 74 to 106°]", "Tl2": "6 Se (2 at 3.23, 2 at 3.28 and 2 at 3.29 Å) [TlSe₆ octahedron, angles 74 to 107°]", "Ho": "6 Se (2 at 2.82 and 4 at 2.83 Å) [HoSe₆ octahedron, angles 86 to 94°]", "Sc": "6 Se (2 at 2.72 and 4 at 2.74 Å) [ScSe₆ octahedron, angles 86 to 92°]", "Se1": "2 Sc at 2.72 Å, 1 Ho at 2.82 Å and 3 Tl (1 at 3.22 and 2 at 3.28 Å)", "Se2": "2 Sc at 2.74 Å, 1 Ho at 2.83 Å and 3 Tl (1 at 3.23 and 2 at 3.29 Å)"}, "shortest_distances_of_other_pairs_Å": {"Tl–Tl": 3.9, "Ho–Sc": 3.99, "Sc–Sc": 3.99}, "lowest_mixture_of_other_formulas": [{"formula": "TlScSe2", "space_group": "R-3m", "share_of_atoms": 0.667, "formation_energy_eV_per_atom": -1.457, "structure_is_from": "the Materials Project"}, {"formula": "TlHoSe2", "space_group": "R-3m", "share_of_atoms": 0.333, "formation_energy_eV_per_atom": -1.606, "structure_is_from": "the Materials Project"}], "energy_above_that_mixture_meV_per_atom": 4}, "notes_on_the_results": {"notes": ["Through its 6 Se, each Tl shares edges with 6 Tl, 2 Ho and 4 Sc, and corners with 2 Ho and 4 Sc. Through its 6 Se, Ho shares edges with 6 Tl and 6 Sc, and corners with 6 Tl. Through its 6 Se, Sc shares edges with 6 Tl, 3 Ho and 3 Sc, and corners with 6 Tl.", "The formation energy is relative to hcp Tl, hcp Ho (taken without spin, though weak 5d moments would lower that metal by about 20 meV per atom in r²SCAN with 4f frozen), hcp Sc (ferromagnetic in r²SCAN+rVV10, unlike the real metal; the moments lower that metal by about 40 meV per Sc atom) and trigonal Se.", "No moments survive from a start with parallel spins.", "The band gap is indirect, from the zone-boundary point k = (0, 0, 0.5) to the zone-boundary point k = (0, 1, 0.5). The least direct gap lies at the zone-boundary point k = (0, 0, 0.5). Here k is in the reciprocal axes of the conventional cell.", "In VASP's r²SCAN, the gap with spin–orbit coupling is 0.96 eV, against 1.02 eV without it."], "on_the_method": {"known_error": "On compounds with a large volume per atom in our tests, it missed measured formation enthalpies by 0.06 eV per atom and volumes by 1.7% on average. Its competing phases and elements may have used any of our builds. Put on one zero, their energies agreed within 0.13 meV per atom in nine of ten, but about one magnetic run in fifty ended in another state."}}, "run_times": {"relaxation_and_ground_state": ["The learned potential PET-OMat, first guess at the structure, which DFT may not use (12 atoms): 9 s on 4 vCPUs (Intel Xeon).", "Our DFT code, r²SCAN+rVV10 single point (12 atoms, 30 k-points, spin-polarised): 8 s on 4 vCPUs (AMD EPYC).", "Our DFT code, r²SCAN+rVV10 relaxation, 2 runs (12 atoms): 11 s (30 k-points, 5 steps) and 14 s (135 k-points, 3 steps) on 16 vCPUs (Intel Xeon).", "Our DFT code, r²SCAN+rVV10 single point with band energies, 2 runs (12 atoms, 30 k-points): 9 s (bands at 78 k-points) and 9 s (bands at 39 k-points) on 16 vCPUs (Intel Xeon).", "Our DFT code, r²SCAN+rVV10 single point with band energies (12 atoms, 30 k-points, bands at 10 k-points): 6 s on 4 vCPUs (AMD EPYC)."]}}